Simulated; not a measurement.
{"formula": "Ba2LaRh", "space_group": "R3m", "property": "optical response and colour of a metal", "method": {"name": "r²SCAN", "program": "dft", "known_error": "In our tests on 21 metals, its reflectance near 633 nm missed the measured one by 4 percentage points in the median, but by 19 to 28 in copper, TiN and AuAl₂, and in an earlier test by 38 in VN."}, "notes": ["The spectrum is that of independent particles, without local fields or spin–orbit coupling. The free electrons' damping isn't calculated, but taken as 0.1 eV. The transitions between bands are smeared by 0.1 eV, and their lifetimes, which would smooth peaks and dips, are left out.", "A reflectance is a flat surface's at normal incidence, and the colour is that of its mirror reflection in daylight. They and ε are means over polarisations. The film is free-standing and has that mean ε, and the sunlight is AM1.5G. The sphere is far smaller than the wavelength, and a value for a range is a mean over photon energy. The dip is the lowest clear local minimum from 390 to 750 nm, and its place is only rough.", "These are the figures of the magnetic order that is given, and can change much with that order. The plasma energy and colour can be far off if the moments are false. r²SCAN misplaces the f levels of La, so the transitions from or to them are unreliable.", "The lowest plasmon is taken as the first energy at which ε₁ rises through zero with an ε₂ under 2, or under 5 if that zero is sharp. The strongest peak of energy loss can lie far higher. Over 8 eV ε₁ often grazes zero, so the plasmon can be many eV wide, and another zero could have counted. Its energy hasn't been tested against measurement.", "The remaining notes are on the crystal's structure and ground state.", "r²SCAN can give a metal moments that are too large, or that the real one lacks, and can choose the wrong order."], "caution": "The crystal's structure or ground state is in some doubt; see the notes after the results.", "values": {"unscreened_plasma_energy_of_free_electrons_eV": 1.85, "least_unscreened_plasma_energy_over_polarisations_eV": 1.77, "polarisation_of_plasmon_and_onset": "none, as they are those of the mean ε", "lowest_plasmon_eV": 8.6, "interband_onset_eV": null, "reflectance_percent": {"450 nm": 44, "550 nm": 44, "633 nm": 46, "650 nm": 46}, "permittivity_at_633_nm": {"ε1": 0.14, "ε2": 12}, "dip_in_reflectance": {"wavelength_nm": 480, "reflectance_percent": 42}, "interband_ε2": {"0.5 eV": 48, "0.75 eV": 32, "1 eV": 22, "1.25 eV": 18, "1.5 eV": 15, "2 eV": 12, "3 eV": 9.1, "5 eV": 2.9}, "colour_CIELAB": {"L*": 72, "a*": 3, "b*": 0, "C*": 3}, "sunlight_absorbed_by_an_opaque_piece_percent": 50, "daylight_through_a_10_nm_film_percent": 38, "width_of_hyperbolic_range_eV": 0.0, "absorption_of_a_small_sphere_in_water_um2_per_um3": {"400 to 700 nm": 23, "700 to 1350 nm": 8.6}, "mean_interband_ε2_from_800_to_2500_nm": 25}, "structure": {"cell": {"a": 4.33, "c": 32.696}, "sites": [["Ba", "3a", 0, 0, 0], ["Ba", "3a", 0, 0, 0.2109], ["La", "3a", 0, 0, 0.4322], ["Rh", "3a", 0, 0, 0.7265]], "relaxed_in": "r²SCAN", "starting_structure": "a calculated one from the Alexandria database"}, "ground_state": {"method": "r²SCAN", "program": "dft", "energy_above_hull_meV_per_atom": 94, "magnetic_order": "ferromagnetic", "kind_of_order_is_decided_in_this_method": false}, "notes_on_the_results": {"notes": ["The free electrons' plasma energy is 1.85 eV (1.9 across c and 1.8 along c). The mean ε₁ first rises through zero at 0.17 eV, but with an ε₂ of 110 that is too damped to count as a plasmon. The lowest zero that is sharp, or has little loss, is the plasmon at 8.60 eV.", "Up to 8 eV, the mean ε₂ of the transitions between bands has a local peak of 3.0 at 6.1 eV. It is already over 1 at 0.3 eV, the lowest energy that is looked at, so no onset is given. A clear window, in which it stays under 1 just above the plasmon, is looked for only where the plasmon lies under 5 eV.", "At 633 nm, depending on the polarisation, it reflects 47% across c and 44% along c, a contrast of 3 points.", "The absorption of a small sphere of it in water has no strong, clear peak between 0.5 and 5 eV, but rises to 125 μm² per μm³ by 5 eV. The sphere's plasmon needs ε₁ near −3.5 and a small ε₂.", "From 1.11 eV to 1.64 eV, ε₁ is negative for one polarisation and positive for another, and that is the widest of several such stretches. But to count as hyperbolic it has to be larger in size than ε₂ in both, and no such range is 0.05 eV wide. Within that stretch it comes nearest at 1.36 eV, where ε is −1.3 + 17i across c and 0.76 + 15i along c.", "The remaining notes are on the crystal's structure and ground state.", "The magnetic order is undecided, since a rougher run with opposed spins, which are slight within the atomic spheres, ended near or below parallel spins and wasn't followed up."]}, "run_times": {"this_property": ["r²SCAN single point with independent-particle optics (4 atoms, 1,250 k-points, 625-point k-mesh for the optics, 99 bands, k·p interpolation between the k-points, spin-polarised): 3.1 min on 16 vCPUs (Intel Xeon)."]}}